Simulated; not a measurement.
{"series": "Crystals in Pnma with 4 Si, 4 Ta and 4 X in the primitive cell: Hall coefficients", "what_changes": "the element X, and at times its site or the structure's type", "about": "These values are gathered from the members' own records, and the series may have further members that aren't given here. A pair of members is compared in the methods that have both. The methods disagree on it if two put it in opposite orders, each by more than any stated margin, and it's otherwise too close to tell if one is within that margin. Signs are counted likewise. A percentage is null where the mean size is within the margin. Agreement between methods doesn't show that they're right.", "quantities": [{"quantity": "the mean weak-field Hall coefficient at 295 K, for equal mean free paths, in 1e-10 m³/C", "methods_and_checks": ["Plane-wave PAW DFT, on perfect crystals at zero pressure, some of which may really be disordered, or stable only at another pressure or temperature. The main method is r²SCAN. Every method takes the main one's 0 K lattice. The transport is semiclassical, and the scattering isn't calculated: all states are assumed to have equal paths. The mean is a third of the Hall tensor's trace, and is negative for electrons. Our Hall coefficients missed their lab check, which was fixed beforehand for equal paths. In 15 nonmagnetic compounds at room temperature, two of them silicides and none an aluminide, the main method's differed from the measured ones by a median 59%, with one sign wrong, and 5 of 14 elements' signs were wrong too. For equal times the compounds' differed by 57%, with no sign wrong. With the phonons' own scattering they differed by 39%, with no sign wrong, in the 14 that gave a value. Most of the measurements are of films or were read off figures, and three doubtful ones were left out. Other studies of three of our worst misses, which we looked for only afterwards, differ from those used by up to tenfold and lie nearer to ours, so these figures may overstate our errors up to twofold."], "members": [{"member": "TaCoSi (Pnma)", "note": "The mean Hall coefficient's sign depends on the scattering: r²SCAN's for equal paths is the opposite of that for equal times, and so may be wrong. In r²SCAN its bands' parts of the mean Hall coefficient for equal paths nearly cancel, so unequal scattering could change even its sign.", "r²SCAN": 4.09, "PBEsol": 7.63, "LAK": 1.99, "HSE06": 0.708, "r²SCAN with spin–orbit coupling": 4.04}, {"member": "TaRhSi (Pnma)", "note": "The mean Hall coefficient's sign depends on the scattering: r²SCAN's for equal paths is the opposite of that for equal times, and so may be wrong. In r²SCAN its bands' parts of the mean Hall coefficient for equal paths nearly cancel, so unequal scattering could change even its sign.", "r²SCAN": 6.33, "PBEsol": 6.16, "LAK": 6.59, "HSE06": 6.05, "r²SCAN with spin–orbit coupling": 6.9}, {"member": "TaIrSi (Pnma)", "note": "For a field along at least one axis, the Hall coefficient's sign depends on the scattering. In r²SCAN its bands' parts of the mean Hall coefficient for equal paths nearly cancel, so unequal scattering could change even its sign.", "r²SCAN": -2.82, "PBEsol": -2.02, "LAK": -3.29, "HSE06": -3.7, "r²SCAN with spin–orbit coupling": -4.3}], "agreement": {"margin": 0.05, "all methods": {"on_each_member's_sign": {"agree": 3, "disagree": 0}, "on_each_pair's_order": {"agree": 2, "disagree": 1}}, "PBEsol against r²SCAN": {"on_each_member's_sign": {"agree": 3, "disagree": 0}, "on_each_pair's_order": {"agree": 2, "disagree": 1}, "mean_difference": 1.39, "mean_absolute_difference_as_percent_of_the_mean_size": 34.1, "mean_absolute_difference_in_changes_between_members_as_percent_of_their_mean_size": 40.5}, "LAK against r²SCAN": {"on_each_member's_sign": {"agree": 3, "disagree": 0}, "on_each_pair's_order": {"agree": 3, "disagree": 0}, "mean_difference": -0.77, "mean_absolute_difference_as_percent_of_the_mean_size": 21.4, "mean_absolute_difference_in_changes_between_members_as_percent_of_their_mean_size": 25.8}, "HSE06 against r²SCAN": {"on_each_member's_sign": {"agree": 3, "disagree": 0}, "on_each_pair's_order": {"agree": 3, "disagree": 0}, "mean_difference": -1.51, "mean_absolute_difference_as_percent_of_the_mean_size": 34.3, "mean_absolute_difference_in_changes_between_members_as_percent_of_their_mean_size": 33.9}, "r²SCAN with spin–orbit coupling against r²SCAN": {"on_each_member's_sign": {"agree": 3, "disagree": 0}, "on_each_pair's_order": {"agree": 3, "disagree": 0}, "mean_difference": -0.32, "mean_absolute_difference_as_percent_of_the_mean_size": 15.9, "mean_absolute_difference_in_changes_between_members_as_percent_of_their_mean_size": 22.4}}}, {"quantity": "the mean weak-field Hall coefficient at 295 K, for equal relaxation times, in 1e-10 m³/C", "methods_and_checks": ["Plane-wave PAW DFT, on perfect crystals at zero pressure, some of which may really be disordered, or stable only at another pressure or temperature. The main method is r²SCAN. Every method takes the main one's 0 K lattice. The transport is semiclassical, and the scattering isn't calculated: all states are assumed to have equal times. The mean is a third of the Hall tensor's trace, and is negative for electrons. Our Hall coefficients missed their lab check, which was fixed beforehand for equal paths. In 15 nonmagnetic compounds at room temperature, two of them silicides and none an aluminide, the main method's differed from the measured ones by a median 59%, with one sign wrong, and 5 of 14 elements' signs were wrong too. For equal times the compounds' differed by 57%, with no sign wrong. With the phonons' own scattering they differed by 39%, with no sign wrong, in the 14 that gave a value. Most of the measurements are of films or were read off figures, and three doubtful ones were left out. Other studies of three of our worst misses, which we looked for only afterwards, differ from those used by up to tenfold and lie nearer to ours, so these figures may overstate our errors up to twofold."], "members": [{"member": "TaCoSi (Pnma)", "note": "The mean Hall coefficient's sign depends on the scattering: r²SCAN's for equal paths is the opposite of that for equal times, and so may be wrong. In r²SCAN its bands' parts of the mean Hall coefficient for equal paths nearly cancel, so unequal scattering could change even its sign.", "r²SCAN": -15.2, "PBEsol": -14.7, "LAK": -14.6, "HSE06": -13.9, "r²SCAN with spin–orbit coupling": -14.5}, {"member": "TaRhSi (Pnma)", "note": "The mean Hall coefficient's sign depends on the scattering: r²SCAN's for equal paths is the opposite of that for equal times, and so may be wrong. In r²SCAN its bands' parts of the mean Hall coefficient for equal paths nearly cancel, so unequal scattering could change even its sign.", "r²SCAN": -9.47, "PBEsol": -6.94, "LAK": -11.6, "HSE06": -14.6, "r²SCAN with spin–orbit coupling": -11.5}, {"member": "TaIrSi (Pnma)", "note": "For a field along at least one axis, the Hall coefficient's sign depends on the scattering. In r²SCAN its bands' parts of the mean Hall coefficient for equal paths nearly cancel, so unequal scattering could change even its sign.", "r²SCAN": -8.57, "PBEsol": -7.63, "LAK": -9.97, "HSE06": -10.5, "r²SCAN with spin–orbit coupling": -15.4}], "agreement": {"margin": 0.05, "all methods": {"on_each_member's_sign": {"agree": 3, "disagree": 0}, "on_each_pair's_order": {"agree": 0, "disagree": 3}}, "PBEsol against r²SCAN": {"on_each_member's_sign": {"agree": 3, "disagree": 0}, "on_each_pair's_order": {"agree": 2, "disagree": 1}, "mean_difference": 1.32, "mean_absolute_difference_as_percent_of_the_mean_size": 11.9, "mean_absolute_difference_in_changes_between_members_as_percent_of_their_mean_size": 30.6}, "LAK against r²SCAN": {"on_each_member's_sign": {"agree": 3, "disagree": 0}, "on_each_pair's_order": {"agree": 3, "disagree": 0}, "mean_difference": -0.977, "mean_absolute_difference_as_percent_of_the_mean_size": 12.4, "mean_absolute_difference_in_changes_between_members_as_percent_of_their_mean_size": 41.2}, "HSE06 against r²SCAN": {"on_each_member's_sign": {"agree": 3, "disagree": 0}, "on_each_pair's_order": {"agree": 2, "disagree": 1}, "mean_difference": -1.92, "mean_absolute_difference_as_percent_of_the_mean_size": 25.2, "mean_absolute_difference_in_changes_between_members_as_percent_of_their_mean_size": 97.0}, "r²SCAN with spin–orbit coupling against r²SCAN": {"on_each_member's_sign": {"agree": 3, "disagree": 0}, "on_each_pair's_order": {"agree": 1, "disagree": 2}, "mean_difference": -2.72, "mean_absolute_difference_as_percent_of_the_mean_size": 28.8, "mean_absolute_difference_in_changes_between_members_as_percent_of_their_mean_size": 113.6}}}, {"quantity": "the transverse magnetoresistance at 295 K, in 10 T and for a path of 10 nm, in %", "methods_and_checks": ["Plane-wave PAW DFT, on perfect crystals at zero pressure, some of which may really be disordered, or stable only at another pressure or temperature. The main method is r²SCAN. Every method takes the main one's 0 K lattice. The transport is semiclassical, and the scattering isn't calculated: all states are assumed to have equal paths. It's a mean over three axes at right angles, and has no lab check."], "members": [{"member": "TaCoSi (Pnma)", "r²SCAN": 2.3, "PBEsol": 2.6, "LAK": 2.0, "HSE06": 1.7, "r²SCAN with spin–orbit coupling": 2.5}, {"member": "TaRhSi (Pnma)", "r²SCAN": 2.7, "PBEsol": 2.6, "LAK": 2.6, "HSE06": 2.5, "r²SCAN with spin–orbit coupling": 2.7}, {"member": "TaIrSi (Pnma)", "r²SCAN": 1.9, "PBEsol": 1.9, "LAK": 1.9, "HSE06": 2.0, "r²SCAN with spin–orbit coupling": 1.7}], "agreement": {"margin": 0.01, "all methods": {"on_each_member's_sign": {"agree": 3, "disagree": 0}, "on_each_pair's_order": {"agree": 1, "disagree": 1, "too_close_to_tell": 1}}, "PBEsol against r²SCAN": {"on_each_member's_sign": {"agree": 3, "disagree": 0}, "on_each_pair's_order": {"agree": 2, "disagree": 0, "too_close_to_tell": 1}, "mean_difference": 0.0667, "mean_absolute_difference_as_percent_of_the_mean_size": 5.8, "mean_absolute_difference_in_changes_between_members_as_percent_of_their_mean_size": 50.0}, "LAK against r²SCAN": {"on_each_member's_sign": {"agree": 3, "disagree": 0}, "on_each_pair's_order": {"agree": 3, "disagree": 0}, "mean_difference": -0.133, "mean_absolute_difference_as_percent_of_the_mean_size": 5.8, "mean_absolute_difference_in_changes_between_members_as_percent_of_their_mean_size": 37.5}, "HSE06 against r²SCAN": {"on_each_member's_sign": {"agree": 3, "disagree": 0}, "on_each_pair's_order": {"agree": 2, "disagree": 1}, "mean_difference": -0.233, "mean_absolute_difference_as_percent_of_the_mean_size": 13.0, "mean_absolute_difference_in_changes_between_members_as_percent_of_their_mean_size": 87.5}, "r²SCAN with spin–orbit coupling against r²SCAN": {"on_each_member's_sign": {"agree": 3, "disagree": 0}, "on_each_pair's_order": {"agree": 3, "disagree": 0}, "mean_difference": 0.0, "mean_absolute_difference_as_percent_of_the_mean_size": 5.8, "mean_absolute_difference_in_changes_between_members_as_percent_of_their_mean_size": 50.0}}}]}